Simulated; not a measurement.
{"formula": "Pa2CmO6", "space_group": "P-3m1", "property": "electric field gradients and quadrupole couplings", "method": {"name": "r²SCAN", "program": "dft", "known_error": "In our tests on 74 crystals, none a known magnet or with a U, 83 quadrupole couplings lay typically 10% from the measured ones, but small ones can be far off, and in four salts with nearly degenerate d orbitals Fe's Mössbauer splittings were mostly 1.6 to 3 times too large."}, "notes": ["The gradients are for atoms at rest. Vzz is the tensor's principal value of largest size. A coupling is the size of eQVzz/h, for the isotope's tabulated quadrupole moment Q (Stone, IAEA, INDC(NDS)-0833, 2021). A site's number counts its element's sites in the structure's order.", "Spin–orbit coupling is left out, which can move the gradients at and beside Pa and Cm. In our tests it moved some heavy elements' by next to nothing, and Bi's in Bi₂Se₃ by over half.", "The remaining notes are on the crystal's structure and ground state.", "Nearly all the compounds of Cm from which the hull is built are copies of like elements' compounds, so a missing competing phase is likelier than usual.", "Few compounds of Pa have been made, so a missing competing phase is likelier than usual.", "A partly filled 5f shell has several states in r²SCAN, and a calculation can end in one that is up to 0.1 eV per atom above the lowest, with another gap and another ranking of the magnetic orders.", "r²SCAN can give a metal moments that are too large, or that the real one lacks, and can choose the wrong order."], "caution": "The crystal's structure or ground state is in some doubt; see the notes after the results.", "values": {"sites": {"Pa": {"Vzz_1e21_V_per_m2": null}, "Cm": {"Vzz_1e21_V_per_m2": null}, "O1": {"Vzz_1e21_V_per_m2": -0.59, "asymmetry": 0.02, "Vzz_axis": "along c (towards a neighbouring Cm)", "isotope": "17O", "quadrupole_coupling_size_MHz": 0.366, "highest_NQR_line_MHz": 0.11}, "O2": {"Vzz_1e21_V_per_m2": -0.49, "asymmetry": 0.28, "Vzz_axis": "along c (towards a neighbouring Pa)", "isotope": "17O", "quadrupole_coupling_size_MHz": 0.304, "highest_NQR_line_MHz": 0.09}, "O3": {"Vzz_1e21_V_per_m2": 0.47, "asymmetry": 0.16, "Vzz_axis": "towards a neighbouring Pa", "isotope": "17O", "quadrupole_coupling_size_MHz": 0.292, "highest_NQR_line_MHz": 0.087}}}, "structure": {"cell": {"a": 3.89, "c": 9.399}, "sites": [["Pa", "2d", "1/3", "2/3", 0.3317], ["Cm", "1a", 0, 0, 0], ["O", "2c", 0, 0, 0.2664], ["O", "2d", "1/3", "2/3", 0.0996], ["O", "2d", "1/3", "2/3", 0.5816]], "relaxed_in": "r²SCAN", "starting_structure": "a guess, made by putting other elements into another crystal's structure, with its cell estimated from like compounds, by learned potentials and a fit to DFT's volumes"}, "ground_state": {"method": "r²SCAN", "program": "dft", "energy_above_hull_meV_per_atom": 6, "magnetic_order": "ferrimagnetic"}, "notes_on_the_results": {"notes": ["In 10²¹ V/m², Vzz comes out as −10.8 (asymmetry 0.33) at Pa and +8.87 (asymmetry 0.04) at Cm. That isn't given as a value, since the f shell may be partly filled, and this calculation can't be relied on for which of its orbitals are filled.", "By Löwdin's projections, O1's p orbital along the axis of Vzz holds 1.63 electrons, and the two across it 1.59 each on average; O2's p orbital along the axis of Vzz holds 1.61 electrons, and the two across it 1.63 each on average; O3's p orbital along the axis of Vzz holds 1.59 electrons, and the two across it 1.61 each on average. These counts move charge from anions to cations, so they compare only between sites with like neighbours, and to about 0.03 electron. In our tests an imbalance of under 0.2 electron followed the gradient poorly.", "The gradients are those of the magnetic state, whose order, uneven filling of the orbitals or slight distortion can give a site a gradient or an asymmetry that the structure's symmetry forbids. Where it makes a site's atoms differ, the largest is given. Vzz runs from +8.56 to +8.87 at Cm. An NQR line leaves out the hyperfine field of that order, which would split it.", "The remaining notes are on the crystal's structure and ground state.", "The ground state's moments on protactinium are the spins alone, without the orbital moments that spin–orbit coupling brings. The real moments on protactinium, and their order, may be quite different, or they may vanish.", "A distortion to a lower symmetry strains the crystal by up to 0.5% and shifts atoms by up to 0.01 Å, which is averaged out in the structure that is given.", "r²SCAN puts the filled 5f levels of protactinium too high and the empty ones too low, which can close a gap, and then makes its magnetic order unreliable. Such salts are usually insulators, so the real crystal may well have a gap.", "Spin–orbit coupling takes the ground state's density of states at the Fermi level from 0.32 to 0.48 per eV per atom."]}, "run_times": {"this_property": ["r²SCAN single point with electric field gradients, 2 runs (18 atoms, spin-polarised): 2.9 min (360 k-points) and 4.8 min (770 k-points) on 16 vCPUs (Intel Xeon).", "r²SCAN single point (18 atoms, 486 k-points, spin-polarised): 6.3 min on 16 vCPUs (Intel Xeon).", "Together these used 3.7 vCPU-hours."]}}